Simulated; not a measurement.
{"formula": "CrVO3", "space_group": "P1", "property": "orbital make-up of the electronic states", "method": {"name": "r²SCAN+U (U = 1 eV on Cr and 1 eV on V), with Löwdin's projections of the states", "program": "our DFT code", "known_error": "In our tests on eleven compounds of Cr to Ni, VASP's U, which acts on other orbitals than our DFT code's, gave the d states 1 to 9 points more of the valence edge, in one made the lowest empty state another band's, and moved the d states' centre up by up to 0.4 eV and the anion's p down by up to 0.6 in the five where those were compared, while another choice of orbitals often changes a share by 10 to 60% of itself."}, "notes": ["Our DFT code projects the states on free atoms' orbitals, made orthogonal by Löwdin's method, and our own script averages over energy, so counts and shares are approximate.", "A shell's centre is the mean energy of the middle 80% of its filled states, over all its element's atoms, and its marks are the means around their 10% and 90% points. Its count includes its share of the bonds, so a formally empty shell has one too.", "What a shell has below the lowest energy that is counted, as in the 2s bands of N, O and F, is left out, so its count can be short.", "Energies are from the valence-band top, and states are counted down to −12 eV. A shell may have gaps between its marks, so its centre is a mean and needn't be a level. Weight in a distant band can pull a mark far out, and the centre too.", "The U lowers the filled states of the shell that it acts on and raises the empty ones, so these figures depend on its size.", "The shares of the highest filled and the lowest empty state are means over any states that are degenerate with them. Those within 0.3 eV can differ, since a flatter band nearby can outweigh that state.", "The rest of the states lies in shells that aren't named, such as most elements' outer s, or in no orbital, as between the atoms. Most metals' empty p shells aren't projected on, so their neighbours' counts and shares take in part of that weight.", "The remaining notes are on the crystal's structure and ground state.", "In our tests on oxides, the gap in r²SCAN with a U missed measured ones by 0.5 eV on average, and was about as often too wide as too narrow.", "r²SCAN+U can choose the wrong magnetic order, or give one to a crystal that really has none."], "caution": "The crystal's structure or ground state is in some doubt; see the notes after the results.", "values": {"filled_shells": {"Cr 3d": {"electrons_per_atom": 4.1, "centre_eV": -3.14, "lower_mark_eV": -6.4, "upper_mark_eV": -1.2}, "V 3d": {"electrons_per_atom": 3.1, "centre_eV": -2.48, "lower_mark_eV": -6.2, "upper_mark_eV": -0.2}, "O 2p": {"electrons_per_atom": 5.0, "centre_eV": -4.63, "lower_mark_eV": -6.6, "upper_mark_eV": -2.5}}, "shares_within_0.3_eV_of_the_valence_band_top_percent": {"V 3d": 75, "O 2p": 18, "Cr 3d": 5, "the rest": 2}, "shares_within_0.3_eV_of_the_conduction_band_bottom_percent": {"V 3d": 80, "O 2p": 11, "Cr 3d": 6, "the rest": 2}, "shares_of_the_highest_filled_state_percent": {"V 3d": 72, "O 2p": 21, "Cr 3d": 5, "the rest": 2}, "shares_of_the_lowest_empty_state_percent": {"V 3d": 85, "O 2p": 9, "Cr 3d": 4, "the rest": 2}}, "structure": {"cell": {"a": 4.986, "b": 5.442, "c": 8.65, "alpha": 105.16, "beta": 90.11, "gamma": 117.6}, "sites": [["Cr", "1a", 0, 0, 0], ["Cr", "1a", 0.0406, 0.0845, 0.3441], ["Cr", "1a", 0.5403, 0.0845, 0.8477], ["Cr", "1a", 0.7475, 0.4951, 0.2466], ["V", "1a", 0.2445, 0.4906, 0.7494], ["V", "1a", 0.2978, 0.5914, 0.0976], ["V", "1a", 0.4963, 0.9924, 0.4993], ["V", "1a", 0.7939, 0.5908, 0.5982], ["O", "1a", 0.0502, 0.793, 0.4468], ["O", "1a", 0.0454, 0.7942, 0.1452], ["O", "1a", 0.0899, 0.7945, 0.7985], ["O", "1a", 0.4517, 0.287, 0.0466], ["O", "1a", 0.4885, 0.2924, 0.7045], ["O", "1a", 0.4937, 0.2909, 0.3939], ["O", "1a", 0.5525, 0.7961, 0.6454], ["O", "1a", 0.5499, 0.7959, 0.9518], ["O", "1a", 0.5915, 0.7857, 0.2958], ["O", "1a", 0.949, 0.2911, 0.5455], ["O", "1a", 0.9893, 0.2897, 0.8954], ["O", "1a", 0.9919, 0.2904, 0.2]], "relaxed_in": "r²SCAN+U (U = 1 eV on Cr and 1 eV on V)", "starting_structure": "a calculated one from the Materials Project"}, "ground_state": {"method": "r²SCAN+U", "program": "our DFT code", "energy_above_hull_meV_per_atom": 7, "magnetic_order": "antiferromagnetic"}, "notes_on_the_results": {"notes": ["The remaining notes are on the crystal's structure and ground state.", "The electrons with a U may settle in several states, and this is the lowest that a search found in this cell."]}, "run_times": {"this_property": ["Our DFT code, r²SCAN+U single point with density of states (40 atoms, 45 k-points, 462-point k-mesh for the density of states, spin-polarised): 12 min on 16 vCPUs (AMD EPYC)."]}}